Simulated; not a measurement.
{"formula": "ScMn7Fe5", "space_group": "Cm", "property": "electric field gradients and quadrupole couplings", "method": {"name": "r²SCAN", "program": "dft", "known_error": "In our tests on 74 crystals, none a known magnet or with a U, 83 quadrupole couplings lay typically 10% from the measured ones, but small ones can be far off, and in four salts with nearly degenerate d orbitals Fe's Mössbauer splittings were mostly 1.6 to 3 times too large."}, "notes": ["The gradients are for atoms at rest. Vzz is the tensor's principal value of largest size. A coupling is the size of eQVzz/h, for the isotope's tabulated quadrupole moment Q (Stone, IAEA, INDC(NDS)-0833, 2021). A site's number counts its element's sites in the structure's order.", "The gradients are those of the magnetic state, whose order, uneven filling of the orbitals or slight distortion can give a site a gradient or an asymmetry that the structure's symmetry forbids. Where it makes a site's atoms differ, the largest is given. An NQR line leaves out the hyperfine field of that order, which would split it.", "The remaining notes are on the crystal's structure and ground state.", "r²SCAN puts the magnetic metals Cr, Fe and Co too low in energy beside many of their compounds, so one that has been made can seem unstable, most of all where that element is among its competing phases.", "A non-collinear magnetic order, of which none was calculated, may be lower.", "r²SCAN can give a metal moments that are too large, or that the real one lacks, and can choose the wrong order.", "r²SCAN's large moments on Mn made several metals' volumes over 5% too large in our tests."], "caution": "Some of these results are doubtful; see the notes after them.", "values": {"sites": {"Sc": {"Vzz_1e21_V_per_m2": 0.94, "asymmetry": 0.36, "Vzz_axis": "towards a neighbouring Mn", "isotope": "45Sc", "quadrupole_coupling_size_MHz": 4.99, "highest_NQR_line_MHz": 1.06}, "Mn1": {"Vzz_1e21_V_per_m2": -3.28, "asymmetry": 0.87, "isotope": "55Mn", "quadrupole_coupling_size_MHz": 26.2, "highest_NQR_line_MHz": 7.08}, "Mn2": {"Vzz_1e21_V_per_m2": -3.21, "asymmetry": 0.6, "isotope": "55Mn", "quadrupole_coupling_size_MHz": 25.6, "highest_NQR_line_MHz": 7.23}, "Mn3": {"Vzz_1e21_V_per_m2": 3.53, "asymmetry": 0.74, "isotope": "55Mn", "quadrupole_coupling_size_MHz": 28.1, "highest_NQR_line_MHz": 7.77}, "Mn4": {"Vzz_1e21_V_per_m2": -7.63, "asymmetry": 0.13, "isotope": "55Mn", "quadrupole_coupling_size_MHz": 60.9, "highest_NQR_line_MHz": 18.2}, "Mn5": {"Vzz_1e21_V_per_m2": -5.68, "asymmetry": 0.46, "isotope": "55Mn", "quadrupole_coupling_size_MHz": 45.3, "highest_NQR_line_MHz": 13.1}, "Mn6": {"Vzz_1e21_V_per_m2": 5.03, "asymmetry": 0.37, "isotope": "55Mn", "quadrupole_coupling_size_MHz": 40.2, "highest_NQR_line_MHz": 11.7}, "Mn7": {"Vzz_1e21_V_per_m2": -5.11, "asymmetry": 0.15, "isotope": "55Mn", "quadrupole_coupling_size_MHz": 40.8, "highest_NQR_line_MHz": 12.2}, "Fe1": {"Vzz_1e21_V_per_m2": -3.75, "asymmetry": 0.04}, "Fe2": {"Vzz_1e21_V_per_m2": -4.04, "asymmetry": 0.75}, "Fe3": {"Vzz_1e21_V_per_m2": -4.84, "asymmetry": 0.19}}}, "structure": {"cell": {"a": 12.186, "b": 4.81, "c": 8.505, "beta": 133.85}, "sites": [["Sc", "2a", 0, 0, 0], ["Mn", "2a", 0.0279, 0, 0.6812], ["Mn", "2a", 0.0299, 0, 0.391], ["Mn", "2a", 0.3862, 0, 0.405], ["Mn", "2a", 0.5245, 0, 0.2378], ["Mn", "2a", 0.5265, 0, 0.8452], ["Mn", "2a", 0.6628, 0, 0.6815], ["Mn", "2a", 0.745, 0, 0.2612], ["Fe", "2a", 0.2994, 0, 0.8189], ["Fe", "4b", 0.2744, 0.2471, 0.0401], ["Fe", "4b", 0.2783, 0.2538, 0.5472]], "relaxed_in": "r²SCAN", "starting_structure": "a calculated one from the Alexandria database"}, "ground_state": {"method": "r²SCAN", "program": "dft", "energy_above_hull_meV_per_atom": 69, "magnetic_order": "ferrimagnetic"}, "notes_on_the_results": {"notes": ["At Mn1, Mn2, Mn3, Mn4, Mn5, Mn6, Mn7, Fe1, Fe2 and Fe3, a coarser mesh of k-points may change the gradient by up to a quarter, or by 0.04 × 10²¹ V/m² where it is small.", "Where the asymmetry is near 1, Vzz's sign and axis say little.", "The remaining notes are on the crystal's structure and ground state.", "The crystal's relaxation began in space group Imm2 with 13 atoms in the primitive cell, and didn't keep that symmetry."]}, "run_times": {"this_property": ["r²SCAN single point with electric field gradients, 2 runs (13 atoms, spin-polarised): 2.2 min (500 k-points) and 4.0 min (1,176 k-points) on 16 vCPUs (Intel Xeon)."]}}